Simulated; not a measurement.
{"material": "amorphous SiO₂/largely crystalline HfO₂ with an oxide layer of 50% Ge and 50% Tl", "family": "dipole layers between amorphous silica and largely crystalline hafnia", "design": {"dopant": "Tl", "codopant": "Ge", "share": 50}, "added_cations_1e14_per_cm2": {"Ge": 3.63, "Tl": 3.63}, "method": "Learned potentials made this structure. NEP89 quenched the two films, and PET-MAD relaxed them, and then, with every mass set to 25 u, melted the middle of the stack at 5000 K, held it at 3200 K for 4.5 ps, cooled it to 1400 K in 9 ps and then to 100 K, and relaxed it. r²SCAN at 500 eV (PAW, Γ point, dipole correction) then relaxed it for up to 12 steps, towards 0.12 eV/Å. Atoms tagged 0 stayed where the potentials put them, and those tagged 2 moved as one body. The undoped stacks' and crystalline oxides' values were calculated beforehand in the DFT code, with the same PAW files. A threshold shift is the vacuum step of a blank, which is the same stack with a layer of HfO₂, less this stack's.", "check_against_measurements": "This method missed its check: for six elements, differences between mean shifts were 0.32 V off, where 0.25 was allowed and predicting no change gives 0.44. That supports a large change's direction, and not its size. The other quantities are unchecked. No measured shift was compared for Ge. No measured shift was compared for Tl.", "limits": "There is no silicon channel, gate metal or fixed charge, and the layer was put at the interface by hand. The potentials have no explicit long-range electrostatics. PET-MAD's energies favour large dipoles more than r²SCAN's do, so it probably exaggerates differences between layers. The slab's free faces can set its gap. The melt's height is fixed by an assumed volume for each oxide, which the added thickness mostly repeats.", "note": "This is one small glass. Its step scatters from glass to glass by 0.6 to 1.2 V, depending on the layer, so only the mean of many is a prediction. A state's shares are as the DFT code divides it among the atoms, and another division would give other shares.", "zero_of_the_shifts": "The blank only adds HfO₂ to HfO₂, which should shift nothing, yet its vacuum step lies 0.26 ± 0.05 V from that of the stack with no layer, for an unknown cause. So the zero of these shifts is unsure by about that much, and those from the blank were mostly more negative than the measured ones.", "threshold_shift_of_all_cells_V": {"mean": -0.809, "standard_error": 0.084, "cells": 128, "mean_from_the_stack_with_no_layer": -0.544}, "r2SCAN": {"vacuum_step_hafnia_less_silica_eV": -0.978, "slab_gap_eV": 3.533, "highest_filled_state_shares": {"O": 0.69, "Si": 0.04, "Hf": 0.0, "Ge": 0.0, "Tl": 0.27}, "lowest_empty_state_shares": {"O": 0.4, "Si": 0.02, "Hf": 0.13, "Ge": 0.09, "Tl": 0.36}, "threshold_shift_V": 0.012, "largest_force_left_eV_per_angstrom": 0.084, "dopants": {"Ge": {"effective_coordination_number": 4.18, "oxygen_bond_angstrom": 1.791, "share_of_its_oxygens_on_Si": 0.44, "share_of_its_oxygens_on_Hf": 0.56}, "Tl": {"effective_coordination_number": 4.32, "oxygen_bond_angstrom": 2.707, "share_of_its_oxygens_on_Si": 0.67, "share_of_its_oxygens_on_Hf": 0.61}}, "Si_O_Si_bridges": 41, "oxygens_on_one_Si": 14, "O_O_bonds": 0}, "HSE06_on_that_structure": {"vacuum_step_hafnia_less_silica_eV": -1.075, "slab_gap_eV": 4.306}, "structure_from_the_learned_potentials": {"cell_angstrom": [10.5, 10.5, 29.0], "elements": "O Si Si Si O O O Si O O O O O O O Si O O Si Si O O Si O O Si O O Si O Si O Si O Si O O O Si O O O O O Si Si O O O Si O O O O Si O O Si O O O O O Si O Si O Si Si Si O O O O Hf O O O Hf Hf O Hf O Hf Hf O O Hf O O O O Hf O O O O Hf Hf O O O Hf O O Hf O O O O Hf O Hf Hf O O Hf Hf Hf O O O O O O O O O Hf O O Hf Hf Hf Hf O O O O Hf O O O O Ge Tl O O Ge Tl Ge O O O O O O Tl Tl Ge O O", "tags": "000101011001010100111011011100010111100000010000100101010111101011000101121212111112222212121112122222221121222112121211212212111121221211222111111111111111111111", "positions_angstrom": [[7.743, 0.365, 5.573], [9.655, 6.299, 8.192], [7.18, 1.645, 6.448], [5.706, 8.724, 13.618], [1.966, 5.513, 5.775], [2.52, 4.427, 9.579], [10.245, 7.582, 7.407], [1.79, 8.76, 10.121], [2.725, 1.467, 10.584], [6.762, 8.245, 5.379], [7.498, 1.3, 8.026], [10.392, 3.381, 13.328], [8.402, 5.485, 7.542], [7.205, 7.71, 11.002], [0.429, 5.288, 8.114], [8.427, 1.699, 16.117], [3.124, 0.401, 6.8], [3.268, 7.054, 7.538], [0.232, 2.901, 14.888], [1.834, 5.661, 10.501], [7.075, 5.107, 10.245], [9.973, 4.476, 5.822], [3.18, 7.632, 12.421], [9.007, 9.45, 12.004], [5.882, 6.712, 7.366], [8.031, 6.298, 10.876], [6.446, 9.741, 12.603], [7.219, 10.177, 10.136], [1.796, 0.036, 7.67], [5.55, 1.588, 6.249], [4.544, 6.226, 8.124], [1.384, 7.162, 9.919], [3.195, 3.532, 8.216], [4.741, 7.758, 12.776], [0.672, 3.461, 11.898], [6.729, 7.735, 14.368], [9.185, 6.564, 9.734], [1.057, 1.199, 8.564], [6.973, 10.341, 8.575], [4.412, 6.795, 5.24], [4.245, 4.676, 7.742], [9.366, 8.758, 5.388], [4.045, 2.17, 8.325], [2.743, 6.163, 11.817], [7.913, 9.271, 5.968], [8.308, 4.665, 6.144], [7.144, 5.593, 5.341], [2.264, 9.379, 8.715], [2.264, 3.418, 12.211], [2.872, 6.86, 5.96], [5.365, 10.351, 8.217], [4.646, 6.24, 9.761], [7.734, 9.245, 7.617], [2.931, 8.723, 11.253], [6.051, 6.814, 5.754], [0.25, 2.179, 10.976], [7.751, 3.126, 6.118], [7.564, 9.246, 11.439], [1.839, 2.657, 14.934], [4.06, 1.804, 12.842], [0.834, 10.026, 10.625], [1.903, 3.441, 7.204], [8.794, 2.246, 17.614], [0.908, 4.65, 6.681], [0.512, 4.911, 11.171], [3.463, 2.563, 11.532], [0.64, 10.018, 6.699], [0.274, 8.526, 6.207], [4.538, 0.976, 7.367], [1.176, 1.074, 10.202], [1.712, 7.989, 5.57], [9.816, 1.552, 15.211], [9.236, 7.49, 19.196], [2.315, 5.751, 21.939], [10.019, 2.131, 19.408], [10.288, 2.256, 21.733], [2.443, 8.038, 13.81], [2.316, 9.252, 21.942], [5.175, 2.363, 19.653], [5.457, 5.647, 19.486], [3.33, 1.928, 19.034], [10.377, 5.869, 19.616], [0.845, 9.329, 18.038], [3.782, 9.25, 23.34], [6.446, 0.507, 22.238], [7.561, 2.259, 21.94], [5.033, 5.757, 21.755], [6.446, 7.505, 22.238], [5.656, 4.662, 15.071], [5.076, 0.504, 23.712], [0.996, 2.204, 18.017], [7.892, 4.008, 23.756], [10.102, 9.264, 19.644], [6.409, 3.917, 20.163], [9.185, 4.516, 18.77], [7.558, 9.257, 21.943], [4.144, 7.086, 18.845], [3.781, 2.25, 23.34], [9.038, 2.256, 23.32], [10.331, 7.506, 23.687], [7.89, 0.508, 23.755], [10.287, 5.755, 21.732], [3.78, 5.751, 23.337], [5.033, 9.256, 21.756], [1.141, 7.599, 20.112], [2.153, 0.455, 18.302], [2.633, 7.5, 23.756], [5.797, 9.505, 17.753], [2.634, 4.001, 23.755], [5.077, 7.502, 23.713], [1.202, 0.501, 22.22], [7.656, 3.029, 15.568], [2.318, 7.696, 18.318], [1.202, 4.001, 22.218], [2.657, 8.063, 16.39], [2.633, 0.5, 23.76], [6.928, 5.793, 13.985], [9.038, 5.755, 23.32], [2.338, 3.834, 18.479], [4.675, 3.392, 10.816], [10.332, 4.002, 23.688], [5.664, 2.275, 17.572], [10.329, 0.505, 23.688], [5.077, 4.004, 23.714], [6.311, 7.458, 20.112], [5.034, 2.258, 21.757], [3.535, 4.082, 16.911], [5.875, 0.503, 20.067], [5.156, 9.07, 19.57], [4.663, 2.047, 15.291], [2.316, 2.249, 21.942], [5.432, 0.486, 16.509], [1.201, 7.502, 22.218], [9.037, 9.255, 23.32], [8.41, 4.382, 16.907], [7.56, 5.756, 21.941], [2.376, 0.107, 14.247], [6.293, 4.882, 17.666], [7.892, 7.505, 23.754], [6.446, 4.006, 22.238], [10.287, 9.255, 21.733], [7.424, 0.45, 15.916], [0.968, 0.564, 20.073], [10.275, 4.049, 15.917], [3.017, 9.206, 15.145], [10.058, 9.482, 13.974], [8.267, 5.833, 15.557], [9.011, 0.4, 19.486], [5.421, 5.034, 10.842], [0.065, 6.147, 14.227], [5.208, 3.823, 16.523], [3.229, 9.453, 19.195], [8.367, 5.884, 12.438], [3.942, 4.295, 19.6], [0.918, 3.933, 20.086], [5.62, 5.259, 12.527], [1.444, 5.783, 18.249], [8.026, 8.301, 16.818], [6.676, 2.191, 13.012], [3.191, 1.671, 14.414], [4.853, 9.539, 14.8], [3.347, 0.131, 16.639]]}, "structure_after_r2SCAN": {"cell_angstrom": [10.5, 10.5, 29.0], "elements": "O Si Si Si O O O Si O O O O O O O Si O O Si Si O O Si O O Si O O Si O Si O Si O Si O O O Si O O O O O Si Si O O O Si O O O O Si O O Si O O O O O Si O Si O Si Si Si O O O O Hf O O O Hf Hf O Hf O Hf Hf O O Hf O O O O Hf O O O O Hf Hf O O O Hf O O Hf O O O O Hf O Hf Hf O O Hf Hf Hf O O O O O O O O O Hf O O Hf Hf Hf Hf O O O O Hf O O O O Ge Tl O O Ge Tl Ge O O O O O O Tl Tl Ge O O", "tags": "000101011001010100111011011100010111100000010000100101010111101011000101121212111112222212121112122222221121222112121211212212111121221211222111111111111111111111", "positions_angstrom": [[7.743, 0.365, 5.573], [9.655, 6.299, 8.192], [7.18, 1.645, 6.448], [5.947, 8.436, 13.481], [1.966, 5.513, 5.775], [2.53, 4.395, 9.552], [10.245, 7.582, 7.407], [1.847, 8.727, 10.123], [2.803, 1.418, 10.524], [6.762, 8.245, 5.379], [7.498, 1.3, 8.026], [10.594, 3.244, 13.347], [8.402, 5.485, 7.542], [7.307, 7.612, 10.998], [0.429, 5.288, 8.114], [8.787, 1.294, 15.974], [3.124, 0.401, 6.8], [3.268, 7.054, 7.538], [0.54, 2.612, 14.82], [1.872, 5.618, 10.478], [7.123, 5.061, 10.147], [9.973, 4.476, 5.822], [3.349, 7.514, 12.308], [9.175, 9.369, 11.825], [5.882, 6.712, 7.366], [8.105, 6.193, 10.83], [6.678, 9.581, 12.613], [7.242, 10.115, 10.121], [1.796, 0.036, 7.67], [5.55, 1.588, 6.249], [4.544, 6.226, 8.124], [1.414, 7.134, 9.935], [3.195, 3.532, 8.216], [4.924, 7.632, 12.558], [0.802, 3.401, 11.893], [6.939, 7.404, 14.214], [9.259, 6.538, 9.731], [1.057, 1.199, 8.564], [6.973, 10.341, 8.575], [4.412, 6.795, 5.24], [4.245, 4.676, 7.742], [9.366, 8.758, 5.388], [4.045, 2.17, 8.325], [2.871, 6.062, 11.727], [7.913, 9.271, 5.968], [8.308, 4.665, 6.144], [7.144, 5.593, 5.341], [2.264, 9.379, 8.715], [2.4, 3.356, 12.161], [2.872, 6.86, 5.96], [5.365, 10.351, 8.217], [4.701, 6.227, 9.75], [7.734, 9.245, 7.617], [3.033, 8.652, 11.202], [6.051, 6.814, 5.754], [0.336, 2.142, 10.969], [7.751, 3.126, 6.118], [7.701, 9.154, 11.365], [2.142, 2.387, 14.79], [4.233, 1.692, 12.7], [0.93, 10.001, 10.666], [1.903, 3.441, 7.204], [9.155, 1.792, 17.482], [0.908, 4.65, 6.681], [0.592, 4.86, 11.201], [3.576, 2.502, 11.457], [0.64, 10.018, 6.699], [0.274, 8.526, 6.207], [4.538, 0.976, 7.367], [1.243, 1.038, 10.193], [1.712, 7.989, 5.57], [10.178, 1.218, 15.065], [9.686, 6.989, 18.975], [2.778, 5.25, 21.743], [10.425, 1.65, 19.231], [10.751, 1.754, 21.537], [2.657, 7.819, 13.735], [2.779, 8.75, 21.746], [5.609, 1.874, 19.468], [5.872, 5.162, 19.321], [3.754, 1.443, 18.863], [10.821, 5.368, 19.428], [1.278, 8.835, 17.86], [4.244, 8.749, 23.144], [6.909, 0.006, 22.042], [8.024, 1.757, 21.744], [5.496, 5.255, 21.56], [6.909, 7.004, 22.042], [6.003, 4.168, 14.856], [5.539, 0.003, 23.516], [1.396, 1.705, 17.842], [8.354, 3.506, 23.56], [10.534, 8.754, 19.456], [6.848, 3.421, 19.962], [9.561, 4.037, 18.662], [8.021, 8.756, 21.747], [4.586, 6.605, 18.665], [4.244, 1.748, 23.144], [9.501, 1.754, 23.124], [10.793, 7.004, 23.491], [8.353, 0.007, 23.559], [10.75, 5.253, 21.537], [4.243, 5.249, 23.142], [5.496, 8.754, 21.561], [1.579, 7.104, 19.922], [2.556, -0.03, 18.186], [3.096, 6.998, 23.56], [6.195, 9.042, 17.547], [3.096, 3.499, 23.56], [5.54, 7.0, 23.517], [1.664, -0.001, 22.025], [8.006, 2.629, 15.458], [2.763, 7.202, 18.138], [1.664, 3.499, 22.022], [3.089, 7.627, 16.234], [3.096, -0.001, 23.565], [7.214, 5.476, 13.887], [9.501, 5.253, 23.124], [2.763, 3.328, 18.301], [4.736, 3.366, 10.71], [10.794, 3.501, 23.493], [6.06, 1.805, 17.384], [10.792, 0.004, 23.492], [5.54, 3.503, 23.518], [6.76, 6.967, 19.916], [5.497, 1.756, 21.561], [3.923, 3.606, 16.722], [6.326, 0.011, 19.869], [5.596, 8.579, 19.38], [5.005, 1.613, 15.127], [2.779, 1.748, 21.746], [5.827, 0.028, 16.324], [1.664, 7.0, 22.022], [9.5, 8.754, 23.124], [8.726, 3.972, 16.812], [8.023, 5.254, 21.745], [2.682, -0.175, 14.147], [6.648, 4.415, 17.479], [8.354, 7.004, 23.559], [6.909, 3.505, 22.043], [10.749, 8.754, 21.537], [7.807, 0.034, 15.729], [1.398, 0.063, 19.909], [10.621, 3.693, 15.933], [3.315, 8.916, 15.078], [10.325, 9.214, 13.735], [8.551, 5.459, 15.468], [9.46, -0.102, 19.281], [5.489, 4.993, 10.797], [0.543, 5.89, 14.413], [5.59, 3.335, 16.323], [3.67, 8.963, 19.026], [8.527, 5.676, 12.322], [4.371, 3.795, 19.415], [1.355, 3.44, 19.895], [5.763, 5.156, 12.481], [1.879, 5.291, 18.064], [8.443, 7.905, 16.642], [6.839, 2.073, 12.926], [3.48, 1.384, 14.283], [5.128, 9.192, 14.696], [3.701, -0.306, 16.498]]}, "run_times": ["melt and quench of 2 cells with the learned potential PET-MAD, 64 runs (162 atoms): 2,270 to 5,699 s each on 4 vCPUs (AMD EPYC, Intel Xeon).", "r²SCAN relaxation, 128 runs (162 atoms): 89 to 699 s each on 16 vCPUs (AMD EPYC, Intel Xeon).", "HSE06 single point, 4 runs (162 atoms): 408 to 1,136 s each on 16 vCPUs (AMD EPYC, Intel Xeon)."]}